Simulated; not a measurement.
{"formula": "HgGaBr", "space_group": "P3m1", "property": "band gap", "method": {"name": "HSE06, without phonons or spin–orbit coupling, but for the values that name the coupling", "program": "dft", "known_error": "In our tests on 27 semiconductors to which it gave under 1 eV, HSE06 missed the measured gap by 0.2 eV on average."}, "notes": ["HSE06's band edges were sought on its k-mesh, at points where the ground state's bands lie at or near their edges, and where its own levels pointed to a narrower gap. So a place that symmetry doesn't fix is usually taken from those bands, and is only rough.", "The change that spin–orbit coupling makes to the gap is from HSE06 made self-consistent with it.", "In our tests on 16 gaps under 4 eV, HSE06 with the coupling was 0.2 eV narrower than measured on average, and it can be 1 eV narrower in an ionic crystal.", "Coordinates of k are in the reciprocal axes of the conventional cell."], "caution": "Some of these results are doubtful; see the notes after them.", "structure": {"cell": {"a": 4.327, "c": 5.238}, "sites": [["Hg", "1a", 0, 0, 0], ["Ga", "1b", "1/3", "2/3", 0.2795], ["Br", "1c", "2/3", "1/3", 0.5667]], "relaxed_in": "r²SCAN+rVV10", "starting_structure": "a calculated one from the Alexandria database"}, "values": {"band_gap_eV": 0.06, "gap_type": "indirect", "valence_top_at": "Γ", "conduction_bottom_at": "K", "least_direct_gap_eV": 1.64, "least_direct_gap_at": "near k = (0, 0.25, 0.31)", "band_gap_with_spin_orbit_eV": 0.0}, "ground_state": {"method": "r²SCAN+rVV10", "program": "dft", "energy_above_hull_meV_per_atom": 139, "band_gap_eV": 0.0, "band_gap_with_spin_orbit_eV": 0.0, "magnetic_order": "none"}, "notes_on_the_results": {"notes": ["With the coupling, any gap is under 0.05 eV.", "The remaining notes are on the crystal's structure and ground state.", "The ground state's bands, in r²SCAN+rVV10, touch or overlap only slightly, and that functional can close a real gap."]}, "run_times": {"this_property": ["HSE06 single point with band energies, 2 runs (3 atoms): 11 s (4×4×4 k-mesh, bands at 2 k-points) and 16 s (240 k-points, bands at 1 k-point) on 16 vCPUs (Intel Xeon).", "HSE06+SOC single point with band energies, 2 runs (3 atoms): 32 s (4×4×4 k-mesh, bands at 2 k-points) and 2.9 min (240 k-points, bands at 1 k-point) on 16 vCPUs.", "Together these used 62 vCPU-minutes."]}}